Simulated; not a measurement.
{"formula": "CaRh4Sb12", "space_group": "Im-3", "property": "orbital make-up of the electronic states", "method": {"name": "r²SCAN, with Löwdin's projections of the states", "program": "our DFT code", "known_error": "In our tests on 61 crystals, our DFT code and VASP agreed within 0.05 eV on a centre and 1 point on a share nine times in ten, but another choice of orbitals often changes a share by 10 to 60% of itself, and typically moves a centre by 0.1 eV, or by 0.3 for an early metal's d and 0.7 for a metal's p."}, "notes": ["Our DFT code projects the states on free atoms' orbitals, made orthogonal by Löwdin's method, and our own script averages over energy, so counts and shares are approximate.", "A shell's centre is the mean energy of the middle 80% of its filled states, over all its element's atoms, and its marks are the means around their 10% and 90% points. Its count includes its share of the bonds, so a formally empty shell has one too.", "Energies are from the Fermi level, and states are counted down to −12 eV, or −17 for Sb 5s and Sb 5p. A shell may have gaps between its marks, so its centre is a mean and needn't be a level. Weight in a distant band can pull a mark far out, and the centre too.", "Densities of states are of both spins, and are converged to about 5%, except beside narrow peaks and in dips. Those at the Fermi level are averaged over about 0.1 eV, so beside a steep edge they take in its tail.", "The rest of the states lies in shells that aren't named, such as most elements' outer s, or in no orbital, as between the atoms. Most metals' empty p shells aren't projected on, so their neighbours' counts and shares take in part of that weight.", "The empty d shell of Ca is projected on for the shares, and not for the counts.", "The d shell of Ca is wide enough to take in part of the neighbours' states, so its weight at the Fermi level can be too high.", "These states are calculated without spin–orbit coupling, which would split Sb 5p."], "structure": {"cell": {"a": 9.382}, "sites": [["Ca", "2a", 0, 0, 0], ["Rh", "8c", 0.25, 0.25, 0.25], ["Sb", "24g", 0, 0.155, 0.3386]], "relaxed_in": "r²SCAN", "starting_structure": "a calculated one from the Alexandria database"}, "values": {"filled_shells": {"Rh 4d": {"electrons_per_atom": 8.4, "centre_eV": -3.48, "lower_mark_eV": -5.4, "upper_mark_eV": -2.1}, "Sb 5s": {"electrons_per_atom": 1.7, "centre_eV": -9.97, "lower_mark_eV": -12.1, "upper_mark_eV": -5.3}, "Sb 5p": {"electrons_per_atom": 3.3, "centre_eV": -3.75, "lower_mark_eV": -7.4, "upper_mark_eV": -1.5}}, "states_at_the_fermi_level_per_eV_per_atom": 0.34, "mean_states_per_eV_per_atom_in_ranges_from_the_fermi_level": {"−1.5 to 0 eV": 0.21, "−0.3 to 0 eV": 0.38, "0 to 0.3 eV": 0.48, "0 to 1.5 eV": 0.57}, "shares_at_the_fermi_level_percent": {"Sb 5p": 41, "Rh 4d": 31, "Sb 5s": 17, "Ca 3d": 3, "the rest": 8}, "states_at_the_fermi_level_per_eV_per_atom_of_its_element": {"Ca 3d": 0.16, "Rh 4d": 0.46, "Sb 5s": 0.081, "Sb 5p": 0.2}}, "ground_state": {"method": "r²SCAN", "program": "our DFT code", "energy_above_hull_meV_per_atom": 53, "magnetic_order": "none"}, "notes_on_the_results": {"notes": ["Within 1.5 eV of the Fermi level the density of states, per eV and atom and averaged over about 0.1 eV, is highest (0.95) at +0.45 eV. It stays above half of that from +0.12 to +0.68 eV. Within 1.5 eV of the Fermi level it is lowest (0.002) at −0.55 eV."]}, "run_times": {"this_property": ["Our DFT code, r²SCAN single point with density of states, 2 runs (17 atoms, 6×6×6 k-mesh, 10×10×10 k-mesh for the density of states): 24 to 41 s each on 16 vCPUs.", "Of these, the runs added for the analysis of the shells (methods run: r²SCAN) used 11 vCPU-minutes.", "Of these, the runs added for the analysis of the Fermi level (methods run: r²SCAN) used 6.4 vCPU-minutes.", "A calculation may also rest on runs that weren't added for it."]}}